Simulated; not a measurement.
{"formula": "Ba2AcIrO6", "space_group": "C2/m", "property": "effective masses", "method": {"name": "r²SCAN without spin–orbit coupling or phonons, as the bare bands' conductivity masses, averaged over each edge's carriers at 300 K", "program": "The DFT code and BoltzTraP2 26.3.1"}, "notes": ["A carrier's mass is the harmonic mean over directions.", "The distance to the next band is the least at one k-point, among the states within 0.1 eV of the edge.", "Spin–orbit coupling on its heavy atoms can change the masses markedly.", "The moments are held in their order, which a real crystal may have lost at 300 K. Another order, even of nearly the same energy, can halve or double a heavy mass.", "The remaining notes are on the crystal's structure and ground state.", "The ground state's two gaps alone don't show whether spin–orbit coupling has inverted the bands.", "The magnetic orders were compared without spin–orbit coupling, which is strong on Ir, and can change which is lowest.", "r²SCAN can choose the wrong magnetic order, or give one to a crystal that really has none."], "caution": "Some of these results are doubtful; see the notes after them.", "structure": {"cell": {"a": 10.481, "b": 6.118, "c": 6.236, "beta": 125.05}, "sites": [["Ba", "4i", 0.2438, 0, 0.7327], ["Ac", "2a", 0, 0, 0], ["Ir", "2d", 0, 0.5, 0.5], ["O", "4i", 0.2829, 0, 0.2147], ["O", "8j", 0.0394, 0.2694, 0.3163]], "relaxed_in": "r²SCAN", "starting_structure": "a guess, made by putting other elements into another crystal's structure, and relaxing or resizing it with learned potentials"}, "values": {"electron_mass_mₑ": 4.6, "electron_masses_by_direction_mₑ": {"along b": 2.9, "at 5° from c": 5.2, "at 5° from the normal to the bc plane": 8.7}, "electron_density_of_states_mass_mₑ": 3.4, "effective_density_of_conduction_states_at_300_K_per_cm3": 1.6e+20, "distance_to_the_next_conduction_band_of_its_spin_eV": 0.03, "hole_mass_mₑ": 3.1, "hole_masses_by_direction_mₑ": {"along b": 1.8, "at 2° from c": 2.7, "at 2° from the normal to the bc plane": 42}, "hole_density_of_states_mass_mₑ": 3.6, "effective_density_of_valence_states_at_300_K_per_cm3": 1.7e+20, "distance_to_the_next_valence_band_of_its_spin_eV": 0.36}, "ground_state": {"method": "r²SCAN", "program": "dft", "energy_above_hull_meV_per_atom": 4, "magnetic_order": "antiferromagnetic"}, "notes_on_the_results": {"notes": ["HSE06 puts a band edge in another valley, so the masses may differ from these.", "The gap of these bands, 0.14 eV, is well under HSE06's, 1.38, but HSE06 can overstate the gaps of such compounds, so either may be the nearer.", "The real crystal may be a metal, without these band edges.", "The magnetic cell is twice as large as the crystal's primitive cell. That folds the bands, so the next band can be the same one, brought from another wavevector.", "The remaining notes are on the crystal's structure and ground state.", "Without a U, the gap in r²SCAN of a compound with moments on an open d shell can be several times too narrow.", "By the formula's charges, its Ir has four 5d electrons, and in an octahedron spin–orbit coupling usually leaves such an ion with no moment (J = 0). So the real crystal may well have no moments on Ir, and no order of them. In our tests K₂OsBr₆ and Ba₂YIrO₆ kept their moments even with the coupling, though both are really non-magnetic (Warzanowski et al., doi:10.1103/PhysRevB.108.125120, 2023; and Hammerath et al., arXiv:1707.06027, 2017)."], "on_the_method": {"known_error": "We have no test on magnets or on bands as narrow as its electrons' and holes', whose masses depend strongly on the functional, and whose real carriers often hop as small polarons."}}, "run_times": {"this_property": ["r²SCAN single point with band energies, 4 runs (20 atoms, 108 k-points, spin-polarised): from 48 s (bands at 53 k-points) to 2.5 min (bands at 320 k-points) on 16 vCPUs, summing to 5.4 min.", "BoltzTraP2, band interpolation and Boltzmann transport (20 atoms, 8 bands, 284 irreducible k-points): 5 s on 4 vCPUs (AMD EPYC).", "Together these used 87 vCPU-minutes."]}}